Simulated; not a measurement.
{"property": "formation energy and charge levels of a defect in a 2D semiconductor or insulator", "host": "monolayer h-BN (honeycomb)", "formula": "BN", "defect": "Ga on a site of B beside a vacancy on a site of N", "symbol": "Ga_B–v_N", "series": ["Atoms on a site of B, beside a vacancy on a site of N, in monolayer h-BN, with what is put in changing", "Monolayers with Ga on the site of a cation beside a vacancy on the site of an anion, with the host changing"], "method": "Plane-wave PAW DFT in our DFT code, on a free-standing monolayer that repeats only in its plane, with no symmetry and no vibrations. r²SCAN+rVV10 made 55 rough relaxations in a cell of 50 sites at one k-point, from different sites, remade bonds, random moves and net spins, and from the lowest neutral shapes among 120 relaxations in the learned potential PET-MAD and in another. r²SCAN+rVV10 relaxed the lowest few at each charge in the main cell of 162 sites at Γ, and HSE06, which has no dispersion here, relaxed the lowest few of those, and each charge's shape at the next. r²SCAN+rVV10 also tried HSE06's lowest. rev-vdW-DF2 relaxed only r²SCAN+rVV10's lowest, or failing that HSE06's. Each of these three functionals has its own lattice, which is held. Forces were brought under 0.025 eV/Å. The charges from −2 to +2 were tried. The screened hybrid is a single point on HSE06's structure. It is r²SCAN with a share of exact exchange that follows the sheet's calculated screening, from 18% at short range to 100% at long range. Spin–orbit coupling is only in the values that name it, which are single points with any moment along the normal. Each listed charge's lowest state in the main cell was tested by our DFT code's search for lower electronic states. A charged cell is corrected to a lone defect by our own form of the dielectric-slab correction (after Komsa and others, Phys. Rev. X 4, 031044), with r²SCAN+rVV10's static polarisabilities and the far atoms' potentials.", "lab_check_and_known_error": "This kind missed its lab check for levels, sites and ionisation energies, and passed it for the type of doping. The levels were measured by tunnelling in Mo and W dichalcogenides on substrates, while these sheets are free, and are themselves uncertain by 0.1 to 0.35 eV. With spin–orbit shifts added, HSE06's one-electron levels missed 21 measured depths by 0.30 eV on average (14% of the gap, against a mark of 10%), mostly by being shallower, and ordered 87% of clearly different pairs rightly. Its charge transition levels missed 12 by 0.29 eV (15%), the screened hybrid's by 0.27 (14%), and both ordered only 55% rightly. HSE06 had the measured type of doping in 24 of 26 cases, and the site, shape or spin in 10 of 14, some of them measured on thicker crystals, and two hosts' ionisation energies missed by 3% on average. Before doubtful measurements were set aside those were 25 of 29, 10 of 15 and, for three hosts, 6%. No formation energy was checked against a measurement. In r²SCAN+rVV10, and mostly in Mo and W dichalcogenides, a cell about twice as large moved formation energies and levels by 0.02 eV on average (under 1% of the mean energy or gap), though a shallow carrier's can move by 0.2. In that functional VASP repeated 49 formation energies to 0.02 eV on average (0.7% of their mean size), and 99 levels to under 0.01 eV (0.3% of the gap). In 59 cases from across this kind, a search with three times the starts found an HSE06 state that was over 0.1 eV lower (4% of a typical gap) at 10 of 195 charges, by up to 0.85 eV, though at none in a Mo or W dichalcogenide.", "definitions": "A defect counts as named while its guests stay near their sites and no other atom leaves its own by most of a bond. Other defects of the same atoms, such as swaps, weren't searched in full. Charge transition levels are thermodynamic, between the lowest shapes and spins found at each charge, and include the weakly screened energy of charging a sheet in vacuum. Of the band gaps, only the screened hybrid's and G₀W₀'s have that energy too, so a level just beyond another method's edge (a negative depth) can be inside a free sheet's gap. The screened hybrid's depths can be a few tenths of an eV too large, as its gap is mostly wider than G₀W₀'s and lacks spin–orbit coupling. A substrate or a dielectric would narrow the gap, and make donors and acceptors shallower. A carrier spreads over the cell if its mean weight on the outer half of the atoms is over 60% of that on all. A charge that is only such a carrier isn't counted, and a method that doesn't hold a charge has no value for its levels. A defect that is positive at mid-gap acts as a donor, and one that is negative as an acceptor, while a neutral one may still be a deep trap. There two charges are given where a level lies within 0.1 eV, and a neutral defect's spread carrier counts as given up. The screening length is 2π times the in-plane polarisability. One-electron levels are Kohn–Sham eigenvalues above that method's valence band, aligned by the far atoms with no charge correction. They're among the ten bands on either side of the last filled one, less those that spread over the cell. Without spin or spin–orbit coupling each holds two electrons. HSE06's solid reservoirs have r²SCAN+rVV10's cells, which are scaled to its own minimum unless they hold layers, chains or molecules. In a limit that is rich in one of the host's elements, the monolayer sets the other's, and no further compound is considered. A method in which the monolayer is unstable against its elements has no such limits. Heights count from the bent sheet, and nearest atoms are in Å from the defect's middle, with z along the normal. Moments are Hirshfeld's. A small v is a vacancy.", "notes": ["The bottom of this sheet's conduction band is a weakly bound state near the vacuum level, so depths from it are less sure.", "Ga_B–v_N(-1) bends or strains the whole cell, so its energy depends on the cell's size.", "At the charge +2, r²SCAN+rVV10 didn't hold a further hole at the defect.", "At the charge -2, HSE06 didn't hold a further electron at the defect."], "host_values": {"lattice_constants_Å": {"HSE06": [2.495], "r²SCAN+rVV10": [2.499], "rev-vdW-DF2": [2.509]}, "bonds_in_HSE06_Å": {"B–N": [1.44]}, "band_gap_eV": {"HSE06": 5.67, "screened hybrid": 7.72, "r²SCAN+rVV10": 5.21, "rev-vdW-DF2": 4.36, "r²SCAN+rVV10 with spin–orbit coupling": 5.21, "G₀W₀ from r²SCAN, on HSE06's structure": 7.34}, "valence_band_from_the_vacuum_eV": {"HSE06": -6.57, "screened hybrid": -7.85, "r²SCAN+rVV10": -6.04, "rev-vdW-DF2": -5.97, "r²SCAN+rVV10 with spin–orbit coupling": -6.04}, "static_screening_length_in_r²SCAN+rVV10_Å": 8.6, "formation_energy_eV_per_formula_unit": {"HSE06": -2.67, "r²SCAN+rVV10": -2.69, "rev-vdW-DF2": -2.55}}, "formation_energy_when_neutral_eV": {"from solid Ga (Cmce), α-B and N₂ gas": {"HSE06": 8.45, "r²SCAN+rVV10": 8.36, "rev-vdW-DF2": 8.18}, "on the two limits": "They are lower bounds, since a guest's own compounds with the host's elements may form first, which can raise them by several eV.", "B-rich, with Ga from solid Ga (Cmce)": {"HSE06": 5.78, "r²SCAN+rVV10": 5.67, "rev-vdW-DF2": 5.63}, "N-rich, with Ga from solid Ga (Cmce)": {"HSE06": 5.78, "r²SCAN+rVV10": 5.67, "rev-vdW-DF2": 5.63}}, "energy_to_part_it_into_its_two_neutral_defects_eV": {"HSE06": 3.87, "r²SCAN+rVV10": 3.86, "rev-vdW-DF2": 3.76}, "charge_with_the_Fermi_level_at_mid_gap": {"HSE06": "0", "screened hybrid": "0", "r²SCAN+rVV10": "0", "rev-vdW-DF2": "0"}, "charges_stable_within_the_gap": {"HSE06": [1, 0, -1], "screened hybrid": [1, 0, -1]}, "charge_transition_levels": [{"transition": "(+1/0)", "from_the_vacuum_eV": {"HSE06": -4.79, "screened hybrid": -4.92, "r²SCAN+rVV10": -4.8, "rev-vdW-DF2": -4.88, "r²SCAN+rVV10 with spin–orbit coupling": -4.8}, "above_the_valence_band_eV": {"HSE06": 1.78, "screened hybrid": 2.93, "r²SCAN+rVV10": 1.24, "rev-vdW-DF2": 1.09, "r²SCAN+rVV10 with spin–orbit coupling": 1.24}, "below_the_conduction_band_eV": {"HSE06": 3.89, "screened hybrid": 4.79, "r²SCAN+rVV10": 3.97, "rev-vdW-DF2": 3.27, "r²SCAN+rVV10 with spin–orbit coupling": 3.97}}, {"transition": "(0/-1)", "from_the_vacuum_eV": {"HSE06": -2.29, "screened hybrid": -2.11, "r²SCAN+rVV10": -2.27, "rev-vdW-DF2": -2.71, "r²SCAN+rVV10 with spin–orbit coupling": -2.27}, "above_the_valence_band_eV": {"HSE06": 4.28, "screened hybrid": 5.73, "r²SCAN+rVV10": 3.77, "rev-vdW-DF2": 3.26, "r²SCAN+rVV10 with spin–orbit coupling": 3.77}, "below_the_conduction_band_eV": {"HSE06": 1.39, "screened hybrid": 1.99, "r²SCAN+rVV10": 1.43, "rev-vdW-DF2": 1.1, "r²SCAN+rVV10 with spin–orbit coupling": 1.43}}], "agreement_of_the_methods": "HSE06, r²SCAN+rVV10 and rev-vdW-DF2 agree on the sign of the formation energy from the elements, and span 0.27 eV, or 3% of the largest. HSE06, screened hybrid, r²SCAN+rVV10 and rev-vdW-DF2 agree on its charge at mid-gap. From the vacuum, the 4 functionals' (+1/0) levels span 0.13 eV, or 2% of HSE06's gap. From the vacuum, the 4 functionals' (0/-1) levels span 0.60 eV, or 11% of HSE06's gap.", "states": [{"charge": 1, "method": "HSE06", "net_spin_μB": 0, "structure": "One Ga lies 0.41 Å sideways from a site of B, with 2 N at 1.79 Å and 2 B at 2.27 Å. A site of N is empty, and around it B–B is 2.75 Å, against 2.50 Å in the perfect sheet. The two sites are 1.44 Å apart.", "Bader_charges_e": ["Ga +1.12"], "one_electron_levels_in_the_gap_eV": {"HSE06": ["3.10 (×2): empty, 60% on B, 21% on N, 19% on Ga", "5.41: empty, 75% on B, 24% on N", "5.52: empty, 46% on B, 44% on N, 9% on Ga", "5.58: empty, 67% on B, 26% on N, 8% on Ga"], "r²SCAN+rVV10 with spin–orbit coupling": ["2.27 (×2): empty", "2.35 (×2): empty", "4.65 (×2): empty", "4.85 (×2): empty", "5.02 (×4): empty", "5.06 (×2): empty"]}, "charge_correction_eV": 0.9, "nearest_atoms": ["Ga 0.00 -0.52 0.01", "N 1.38 -1.65 0.03", "N -1.38 -1.65 -0.01", "B -1.37 1.29 0.00", "B 1.37 1.29 0.02", "N -1.25 2.67 0.01", "N 1.25 2.67 0.02", "B 1.27 -3.09 0.02", "B -1.27 -3.09 -0.01", "N 2.53 0.51 0.03", "N -2.53 0.51 -0.01", "B 2.60 -0.96 0.03", "B -2.60 -0.96 -0.02", "N 0.00 -3.78 0.01", "B 0.00 3.41 0.01"]}, {"charge": 0, "method": "HSE06", "net_spin_μB": 1, "structure": "One Ga lies 0.50 Å sideways from a site of B, with 2 N at 1.84 Å and 2 B at 2.15 Å. A site of N is empty, and around it B–B is 2.77 Å, against 2.50 Å in the perfect sheet. The two sites are 1.44 Å apart. The sheet bends by 0.2 Å across the cell.", "largest_moments_μB": ["B 0.25", "B 0.25", "Ga 0.23"], "Bader_charges_e": ["Ga +1.15"], "one_electron_levels_in_the_gap_eV": {"HSE06": ["1.96: up, filled, 60% on B, 23% on N, 17% on Ga", "4.99: up, empty, 62% on B, 21% on N, 17% on Ga", "5.57: up, empty, 58% on B, 39% on N", "3.96: down, empty, 60% on B, 23% on Ga, 17% on N", "5.20: down, empty, 64% on B, 21% on N, 15% on Ga"], "r²SCAN+rVV10 with spin–orbit coupling": ["1.76: filled", "3.26: empty", "4.18: empty", "4.35: empty", "4.89: empty"]}, "nearest_atoms": ["Ga 0.00 -0.47 0.01", "B 1.36 1.18 -0.27", "N -1.37 -1.68 -0.21", "B -1.36 1.18 0.27", "N 1.37 -1.68 0.22", "B 1.27 -3.09 0.10", "B -1.27 -3.09 -0.10", "N 1.25 2.60 -0.15", "N -1.25 2.60 0.17", "N 2.57 0.47 -0.07", "N -2.57 0.46 0.06", "B 2.59 -0.99 0.06", "B -2.59 -0.99 -0.07", "N 0.00 -3.80 0.00", "B 0.00 3.31 0.01"], "next_states_found": [{"higher_by_eV": {"HSE06": 0.32}, "net_spin_μB": 1, "structure": "One Ga lies 0.78 Å along the normal and 0.40 Å sideways from a site of B, with 2 N at 1.85 Å and 2 B at 2.34 Å. A site of N is empty, and around it B–B is 2.40 Å, against 2.50 Å in the perfect sheet. The two sites are 1.44 Å apart. The sheet bends by 0.5 Å across the cell."}]}, {"charge": -1, "method": "HSE06", "net_spin_μB": 0, "structure": "One Ga lies 1.21 Å along the normal and 0.37 Å sideways from a site of B, with 2 N at 1.95 Å. A site of N is empty, and around it B–B is 2.06 Å, against 2.50 Å in the perfect sheet. The two sites are 1.44 Å apart. The sheet bends by 0.6 Å across the cell.", "Bader_charges_e": ["Ga +0.72"], "one_electron_levels_in_the_gap_eV": {"HSE06": ["0.08: filled, 85% on N, 15% on B", "0.20: filled, 85% on N, 13% on B", "0.58: filled, 83% on N, 13% on B", "1.08: filled, 80% on N, 18% on B", "2.92: filled, 50% on Ga, 30% on B, 20% on N", "5.42: empty, 52% on B, 31% on N, 17% on Ga"], "r²SCAN+rVV10 with spin–orbit coupling": ["0.09 (×2): filled", "0.23 (×2): filled", "0.58 (×2): filled", "1.12 (×2): filled", "2.62 (×2): filled", "4.76 (×2): empty"]}, "charge_correction_eV": 0.94, "nearest_atoms": ["Ga 0.00 -0.23 -1.56", "B 1.03 1.56 -0.12", "B -1.03 1.56 -0.13", "N 1.35 -1.34 -0.71", "N -1.35 -1.34 -0.71", "N 2.35 0.83 -0.06", "N -2.35 0.83 -0.06", "B 2.46 -0.63 -0.26", "B -2.46 -0.63 -0.25", "N -1.21 3.01 -0.18", "N 1.21 3.01 -0.17", "B -1.26 -2.74 -0.53", "B 1.26 -2.74 -0.54", "B 0.00 3.76 -0.18", "N 0.00 -3.48 -0.58"], "next_states_found": [{"higher_by_eV": {"HSE06": 0.01}, "net_spin_μB": 0, "structure": "One Ga lies 0.59 Å sideways from a site of B, with 2 N at 1.90 Å and 2 B at 2.06 Å. A site of N is empty, and around it B–B is 2.82 Å, against 2.50 Å in the perfect sheet. The two sites are 1.44 Å apart. The sheet bends by 0.3 Å across the cell."}]}], "run_times": ["r²SCAN+rVV10 single point in our DFT code (50 atoms): 9 s on 4 vCPUs (AMD EPYC).", "r²SCAN+rVV10 rough relaxations of the search, up to eight in turn, in our DFT code, 12 runs (49 atoms): 69 to 6,882 s each on 4 vCPUs (AMD EPYC, Intel Xeon).", "relaxations with a learned potential, and not DFT (49 atoms): 12 s on one shared H100.", "relaxations with the learned potential PET-MAD, and not DFT (49 atoms): 79 s on 16 vCPUs (Intel Xeon).", "r²SCAN+rVV10 single point in our DFT code, 5 runs (161 to 162 atoms): 28 to 112 s each on 16 vCPUs (AMD EPYC, Intel Xeon).", "r²SCAN+rVV10 relaxation in our DFT code, 7 runs (161 atoms): 211 to 1,287 s each on 16 vCPUs (Intel Xeon, Intel Xeon 6975P-C).", "HSE06 single point in our DFT code (162 atoms): 16 s on one H200.", "HSE06 relaxation in our DFT code, 4 runs (161 atoms): 12 to 24 s each on one H200.", "HSE06 relaxation in our DFT code, 2 runs (161 atoms): 1,505 to 4,614 s each on 16 vCPUs (Intel Xeon).", "HSE06 search for a lower electronic state in our DFT code, 4 runs (161 atoms): 515 to 1,135 s each on 32 vCPUs (AMD EPYC, Intel Xeon).", "r²SCAN+rVV10 search for a lower electronic state in our DFT code, 4 runs (161 atoms): 134 to 437 s each on 16 vCPUs (AMD EPYC, Intel Xeon, Intel Xeon 6975P-C).", "screened hybrid single point in our DFT code (162 atoms): 33 s on one H200.", "screened hybrid single point with a search for a lower electronic state in our DFT code, 3 runs (161 atoms): 649 to 4,512 s each on 32 vCPUs (Intel Xeon).", "rev-vdW-DF2 single point in our DFT code (162 atoms): 27 s on 16 vCPUs (AMD EPYC).", "rev-vdW-DF2 relaxation with a search for a lower electronic state in our DFT code, 3 runs (161 atoms): 98 to 291 s each on 16 vCPUs (Intel Xeon).", "r²SCAN+rVV10 spin–orbit single point in our DFT code (162 atoms): 14 s on one H200.", "r²SCAN+rVV10 spin–orbit single point with a search for a lower electronic state in our DFT code, 3 runs (161 atoms): 104 to 449 s each on 32 vCPUs (AMD EPYC 9755, Intel Xeon)."]}